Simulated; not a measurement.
{"material": "amorphous Ge₁₈Si₁₂Te₇₀", "nominal_atomic_percent": {"Ge": 18.0, "Si": 12.0, "Te": 70.0}, "how_its_cells_were_made": "A learned potential (a NEP) cooled 6 melts of about 100 atoms (starting temperature 1200 K) at 0.7 K/ps, under 0.3 GPa, and another, PET-MAD, annealed them. VASP, in r²SCAN+rVV10 without spin, then relaxed each glass's atoms and volume at 0 K. The melts were cooled under a load, which was chosen to bring six trial glasses near their measured densities. So fast a quench leaves more disorder than a real glass has, and the composition may really crystallise or unmix.", "cell": "Number 4 of 6. One cell's values scatter about the glass's.", "atoms_in_the_cell": {"Ge": 18, "Si": 12, "Te": 70}, "structure": {"method": "A learned potential's quench, last relaxed in r²SCAN+rVV10 by our DFT code.", "cubic_cell_side_angstrom": 15.283, "positions_angstrom": {"Ge": [[9.37, 8.85, 1.98], [14.56, 5.31, 6.56], [2.75, 8.71, 1.9], [8.99, 14.73, 3.79], [7.93, 3.39, 3.02], [12.3, 9.76, 7.69], [11.37, 4.31, 10.72], [8.97, 0.37, 11.47], [14.66, 12.62, 9.24], [7.06, 1.7, 1.31], [8.5, 14.89, 13.71], [0.22, 6.11, 2.99], [4.9, 8.04, 8.88], [0.5, 10.49, 14.47], [3.07, 0.74, 8.44], [2.01, 12.14, 3.23], [12.02, 7.42, 4.1], [9.55, 3.24, 9.32]], "Si": [[4.16, 13.68, 6.23], [3.57, 6.63, 13.67], [12.76, 2.26, 7.68], [12.46, 1.81, 13.43], [8.77, 10.92, 14.16], [6.56, 12.74, 11.61], [11.09, 11.59, 4.54], [4.39, 4.02, 0.8], [3.68, 10.0, 5.72], [14.28, 9.91, 11.21], [0.02, 13.45, 0.8], [7.75, 6.46, 9.26]], "Te": [[3.68, 7.61, 6.59], [13.69, 3.31, 9.85], [2.18, 3.22, 8.51], [10.1, 7.24, 0.06], [2.77, 6.47, 3.16], [12.47, 11.73, 10.99], [1.51, 4.08, 5.92], [6.1, 5.87, 0.89], [7.67, 10.58, 1.14], [8.76, 11.11, 5.35], [7.14, 14.49, 1.99], [6.02, 14.2, 13.61], [11.28, 13.67, 3.15], [4.38, 12.72, 10.28], [10.84, 9.48, 13.88], [5.36, 11.48, 6.92], [10.94, 7.96, 6.48], [9.73, 1.89, 4.12], [8.22, 7.44, 3.84], [0.72, 11.73, 11.43], [13.62, 12.12, 14.87], [7.02, 10.39, 12.39], [8.45, 13.51, 10.11], [1.97, 13.63, 7.57], [5.42, 5.67, 9.89], [10.56, 10.39, 9.52], [14.05, 7.07, 1.09], [0.3, 9.63, 1.89], [15.02, 0.69, 0.63], [14.59, 7.54, 5.12], [5.98, 5.91, 13.37], [10.18, 13.03, 14.25], [4.18, 2.77, 3.04], [10.49, 1.21, 7.97], [11.6, 0.58, 11.37], [3.77, 14.09, 3.85], [3.28, 9.23, 10.65], [7.38, 8.74, 8.25], [9.15, 1.89, 14.85], [12.81, 4.34, 1.25], [5.25, 2.09, 14.7], [9.02, 6.57, 11.42], [11.86, 0.89, 0.44], [14.46, 6.04, 9.1], [14.97, 13.7, 3.27], [14.95, 15.21, 9.73], [12.34, 4.05, 6.0], [14.26, 8.34, 13.07], [5.35, 0.41, 7.15], [8.78, 4.95, 7.52], [1.43, 11.1, 5.89], [8.43, 13.72, 6.12], [14.95, 1.4, 13.19], [14.48, 0.54, 7.04], [5.92, 4.31, 4.48], [14.87, 3.6, 2.98], [14.67, 9.1, 8.76], [9.85, 5.31, 2.95], [12.88, 11.88, 6.29], [11.79, 9.85, 2.77], [7.54, 2.41, 10.71], [2.35, 12.78, 0.25], [2.91, 14.38, 11.99], [11.95, 4.29, 13.29], [3.67, 8.93, 14.74], [4.51, 10.1, 3.28], [2.36, 6.77, 11.43], [3.75, 1.5, 10.92], [11.51, 6.82, 10.16], [2.29, 4.78, 14.84]]}}, "density": {"method": "The volume that VASP's r²SCAN+rVV10 gave after the learned potential's quench.", "known_error": "It was about 4% under the measured density in 32 chalcogenide glasses and films.", "g_per_cm3": 4.92}, "thermal_conductivity": {"method": "Calculated by the harmonic theory of Allen and Feldman, in r²SCAN+rVV10 without spin, by our plane-wave PAW DFT code. That relaxed the cell's atoms again at its volume, to 0.003 eV/Å, and found its force constants by perturbation theory, at 300 eV and Γ. They were interpolated to 4×4×4 wavevectors. The long-ranged forces of the Born charges are left out in this cell, where the filled and empty levels at that k-point, which may be a defect's, lie within 0.5 eV, and the levels there are smeared by 0.05 eV. A mode's diffusivity sums its couplings to the others by the heat flux, and we gave that sum's delta function a Gaussian's standard deviation of 0.3 meV, which is four spacings of the lower half of the modes. The modes have Bose–Einstein statistics, and the structure is frozen at every temperature. Anharmonicity, the long free paths of sound waves, any electrons' heat and a film's interfaces are left out.", "known_error": "It usually reads low, and it failed its check on changes. For about 35 chalcogenide glasses and films at room temperature, it gave a median of about 0.75 of the measured value, and 0.6 to 1.15 for eight in ten. Most bulk selenides read about 0.7, as did Ge₂Sb₂Te₅, the best-measured film, while one laboratory's films and two Te-rich glasses mostly read high. It followed the changes among bulk Ge–Ga–Se glasses, but among like tellurides it did worse than assuming none. Other temperatures are unchecked, and many such glasses soften or crystallise below 600 K.", "at_300_k_w_per_m_k": 0.116, "along_x_y_and_z_at_300_k_w_per_m_k": [0.107, 0.12, 0.12], "by_temperature_w_per_m_k": {"100 K": 0.11, "150 K": 0.113, "200 K": 0.115, "250 K": 0.115, "300 K": 0.116, "400 K": 0.116, "500 K": 0.116, "600 K": 0.116}}, "run_times": ["r²SCAN+rVV10 relaxation, perturbation theory and Allen–Feldman sums in our DFT code (100 atoms): 2,697 s on 16 vCPUs (AMD EPYC)."]}